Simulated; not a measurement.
{"material": "amorphous W₅₆N₃₄B₁₀", "nominal_atomic_percent": {"B": 10.0, "N": 34.0, "W": 56.0}, "how_its_cells_were_made": "The learned potential PET-MAD-S 1.6 cooled 6 melts of about 100 atoms (starting temperature 4400 to 4500 K) at 120 K/ps, with its pressure corrected to DFT's, to 45% of their starting temperature, and then to 300 K in a few ps. VASP, in r²SCAN at one k-point, without spin, then relaxed each glass's atoms and volume at 0 K. Springs keep nitrogen atoms from pairing while a cell is hot, so a real melt might lose that nitrogen as gas. So fast a quench leaves more disorder than a real glass has, and the composition may really crystallise or unmix.", "cell": "Number 1 of 6. One cell's values scatter about the glass's.", "atoms_in_the_cell": {"B": 10, "N": 34, "W": 56}, "structure": {"method": "A learned potential's quench, relaxed in r²SCAN by VASP.", "cubic_cell_side_angstrom": 10.755, "positions_angstrom": {"B": [[6.95, 4.49, 8.69], [1.59, 4.45, 1.02], [4.48, 7.94, 1.17], [3.46, 8.76, 7.7], [2.76, 1.85, 2.71], [7.79, 4.31, 5.45], [9.5, 9.38, 7.83], [6.33, 6.84, 6.56], [2.87, 5.03, 2.22], [5.03, 6.98, 10.62]], "N": [[4.21, 10.56, 10.24], [8.29, 2.58, 0.85], [9.42, 10.75, 10.62], [6.67, 0.53, 1.92], [4.49, 5.39, 5.1], [0.5, 8.26, 1.81], [0.92, 0.49, 7.79], [9.2, 7.73, 4.09], [10.59, 2.75, 9.72], [2.58, 2.03, 10.29], [1.01, 3.78, 7.63], [5.11, 2.94, 10.63], [10.34, 3.95, 4.34], [8.1, 7.55, 0.62], [2.33, 6.63, 5.87], [9.54, 5.71, 2.39], [0.01, 2.32, 2.44], [2.9, 5.15, 9.11], [5.84, 4.47, 3.08], [1.47, 9.71, 10.09], [0.54, 1.54, 5.16], [9.7, 10.37, 2.71], [3.2, 1.88, 7.09], [8.76, 0.36, 5.39], [3.86, 9.38, 6.48], [8.17, 1.8, 8.9], [6.13, 1.13, 4.65], [10.1, 5.93, 6.48], [2.27, 3.67, 5.14], [7.19, 8.93, 3.01], [1.01, 8.94, 5.75], [5.77, 0.77, 7.98], [8.41, 2.06, 3.5], [6.74, 9.65, 6.42]], "W": [[4.3, 7.31, 5.9], [2.32, 6.8, 7.97], [2.8, 6.58, 3.85], [7.88, 7.12, 2.58], [5.61, 4.51, 6.69], [6.75, 3.0, 4.07], [4.79, 1.15, 2.99], [8.01, 3.09, 7.25], [2.72, 1.64, 5.04], [3.2, 3.93, 7.55], [9.91, 8.0, 6.08], [10.65, 10.67, 6.11], [6.21, 2.35, 9.15], [5.12, 8.38, 3.3], [9.49, 5.95, 0.36], [0.87, 7.72, 10.56], [9.27, 5.67, 4.48], [8.14, 5.73, 7.12], [5.18, 10.2, 5.26], [0.18, 10.07, 1.03], [9.95, 0.76, 8.81], [2.54, 8.68, 2.21], [1.69, 2.15, 8.56], [6.43, 5.92, 4.46], [1.34, 3.69, 3.25], [2.66, 9.5, 4.69], [6.46, 3.55, 1.28], [3.51, 3.18, 1.07], [2.7, 0.4, 0.76], [2.88, 6.05, 0.17], [5.95, 10.1, 9.3], [8.81, 8.82, 10.1], [3.98, 3.79, 3.91], [5.13, 7.27, 8.46], [9.23, 3.62, 2.36], [7.48, 8.35, 7.83], [0.98, 9.16, 8.21], [5.03, 5.83, 1.79], [7.42, 8.27, 5.04], [7.55, 0.69, 0.22], [9.42, 2.37, 5.2], [5.19, 10.08, 1.2], [1.18, 5.11, 6.09], [8.04, 10.75, 3.49], [7.91, 0.37, 7.25], [0.85, 6.24, 2.19], [0.77, 4.76, 9.51], [7.19, 6.36, 9.9], [0.18, 8.9, 3.74], [8.68, 3.76, 10.01], [0.85, 2.46, 0.66], [5.14, 1.95, 6.44], [4.93, 4.77, 9.71], [3.45, 8.7, 10.05], [0.92, 0.67, 3.2], [10.1, 6.92, 8.51]]}}, "density": {"method": "The volume that VASP's r²SCAN gave after the learned potential's quench.", "known_error": "Against 31 measured amorphous metals it was 3% high on average, and its root-mean-square error in a change was 9%.", "g_per_cm3": 14.5}, "resistivity": {"method": "Calculated by the Kubo–Greenwood formula, in r²SCAN without spin, by our plane-wave PAW DFT code, at 500 eV on a shifted 3×3×3 mesh. The formula's delta function is broadened to a half-width of 0.1 eV at 1/e of its height. The conductivity is averaged over the axes. The structure is VASP's relaxed one, with no thermal motion, so the temperature enters only by the Fermi function. Spin–orbit coupling, localisation beyond the cell, and a real sample's impurities, voids and surfaces are left out.", "known_error": "It narrowly missed our bar on 93 measured amorphous metals with under 40% of Mn, Fe and Co. It was about 10% low on average, and the root-mean-square error of the logarithm was 26% (32% among films), against 53% for one constant. By a split made afterwards, the 71 that are based on transition metals give 21% against 28%, with 83% of clearly different pairs in the right order, where our bar is 85%. All ten that measure over 300 µΩ cm came out at 0.4 to 0.7 of that. Only one of the 93 held nitrogen, and none was a boride or phosphide of an early transition metal.", "cautions": ["Some of these results are doubtful; see the notes after them."], "at_300_k_microohm_cm": 276.0, "at_other_broadenings_microohm_cm": {"0.05 eV": 280.0, "0.2 eV": 259.0, "0.4 eV": 229.0}, "notes_on_the_results": {"cautions": ["In this cell, the program found no broadening at which the conductivity is level at 300 K.", "The ten checked alloys that were calculated at over 200 µΩ cm came out at 0.5 to 1.4 of their measured values, and mostly too low."]}}, "density_of_states": {"method": "Our sums over the same levels, in r²SCAN without spin, by our plane-wave PAW DFT code, each broadened by exp(−x²/s²) with s = 0.15 eV, and counting both spins.", "known_error": "It wasn't checked against measurements. A measured Sommerfeld coefficient is larger than the bare one, by the electrons' coupling to vibrations and spins.", "at_the_fermi_level_per_ev_and_atom": 0.34}, "run_times": ["r²SCAN ground state and Kubo–Greenwood sums in our DFT code (100 atoms): 168 s on 16 vCPUs (AMD EPYC)."]}